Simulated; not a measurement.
{"material": "amorphous Si₀.₆Ge₀.₄O₂ on GaN", "family": "amorphous insulators on GaN and silicon carbide", "design": {"channel": "GaN", "host": "Si", "guest": "Ge", "share": 0.4, "nitrogen": 0}, "what": "one cell of amorphous Si₀.₆Ge₀.₄O₂", "formula": "Ge15O76Si23", "method": "Quenched from the melt with the learned potential PET-MAD, which also gave the vibrations, and relaxed with its cell in r²SCAN (our DFT code). The gap with vibrations is from one snapshot, so its difference from the gap at rest is noisy. A gap is at Γ. It passes over one filled level for every 20 anions, and up to as many empty ones that are spread over fewer than ten atoms. The optical permittivity is from r²SCAN in VASP.", "check_against_measurements": {"summary": "Barriers for holes were compared with 18 photoemission values from three groups, mostly of simple oxides on GaN. A change of insulator within one group's values was 0.63 eV off, against 1.03 eV for predicting no change, but among the metal oxides alone it was hardly better than predicting no change. Barriers for electrons failed the same check (1.6 eV off, no better than no change), and oxynitrides, the interface's own dipole and the other properties are unchecked.", "properties": {"barrier for holes": {"bar": "missed, with an error in a change of 0.63 eV, where 0.5 was allowed and predicting no change gives 1.03", "least_change_taken_as_resolved": "0.65 eV"}}, "failed": {"barrier for electrons": "an error in a change of 1.63 eV, against a bar of 0.50 and 1.60 for predicting no change"}}, "known_limit": "Against 12 measured cases on GaN and SiC, ten of this method's conduction edges were within about 0.8 eV, as often high as low. MgO's was about 3 eV too low, and that of an oxide of Al and Ti 1.5 eV too high. So a change in the barrier for electrons between insulators was no better than predicting none.", "caveats": ["By our own rule, a cell is partly crystallised if its cations' strongest Bragg peak is over half a perfect crystal's. Glassy ones have 0.15 to 0.4 of it, and some lie between.", "The hybrid's gaps of these glasses can miss those of real films by about 2 eV either way. Silica's is 9.9 eV against a measured 8.9 (Afanas'ev and Stesmans, 2000), and MgO's barriers on GaN are 2.3 eV for holes and 0.1 for electrons, against a measured 1.2 and 2.8 (Supardan and colleagues, 2019)."], "quench_ps": 13.8, "partly_crystallised": false, "density_g_cm3": 2.888, "optical_permittivity_zz": 2.332, "gap_ev": {"r2scan": 4.96, "hse06": 6.19, "dielectric_dependent_pbe0": 8.912, "dielectric_dependent_pbe0_with_vibrations": 8.595}, "cations": {"Ge": {"anions_around": 4.0, "median_bond_angstrom": 1.746}, "Si": {"anions_around": 4.0, "median_bond_angstrom": 1.621}}, "largest_force_left_ev_angstrom": 0.034, "structure_from_learned_potential": {"lattice_angstrom": [[11.92, 0.0, 0.0], [0.0, 11.92, 0.0], [0.0, 0.0, 11.92]], "sites_fractional": [["O", 0.3342, 0.743, 0.5929], ["O", 0.5281, 0.2956, 0.4053], ["O", 0.3195, 0.4166, 0.3756], ["O", 0.5602, 0.947, 0.2229], ["Si", 0.7919, 0.1742, 0.4732], ["Si", 0.9618, 0.9924, 0.5752], ["Ge", 0.9252, 0.3681, 0.8142], ["Si", 0.8285, 0.4178, 0.5689], ["O", 0.25, 0.1659, 0.4739], ["O", 0.2574, 0.6165, 0.4323], ["O", 0.9692, 0.6812, 0.4521], ["Si", 0.5288, 0.9455, 0.8514], ["O", 0.4768, 0.8585, 0.4245], ["O", 0.8823, 0.4396, 0.6933], ["O", 0.2293, 0.0813, 0.9301], ["Si", 0.9807, 0.5549, 0.4028], ["Ge", 0.6654, 0.6058, 0.6136], ["O", 0.9722, 0.5712, 0.2662], ["O", 0.5293, 0.7524, 0.1002], ["Ge", 0.2169, 0.0613, 0.571], ["O", 0.1682, 0.0351, 0.2882], ["Ge", 0.0297, 0.8701, 0.0545], ["O", 0.5579, 0.9637, 0.9842], ["Si", 0.6773, 0.1457, 0.8191], ["O", 0.2179, 0.8178, 0.2028], ["O", 0.3592, 0.2098, 0.2644], ["Si", 0.2388, 0.9175, 0.2924], ["O", 0.8114, 0.0003, 0.1976], ["O", 0.6671, 0.1808, 0.949], ["O", 0.8772, 0.0754, 0.5095], ["O", 0.9257, 0.8522, 0.9537], ["O", 0.0372, 0.4345, 0.8779], ["O", 0.5693, 0.82, 0.8159], ["Ge", 0.0543, 0.2576, 0.1806], ["O", 0.4077, 0.6012, 0.8192], ["O", 0.1451, 0.6252, 0.8436], ["O", 0.4692, 0.409, 0.7257], ["O", 0.9715, 0.0243, 0.7064], ["O", 0.0818, 0.004, 0.0775], ["Si", 0.2641, 0.7942, 0.0745], ["Si", 0.8396, 0.8688, 0.2263], ["Si", 0.9402, 0.124, 0.7905], ["O", 0.7528, 0.7825, 0.1699], ["O", 0.3132, 0.5297, 0.6314], ["O", 0.8847, 0.4848, 0.4652], ["O", 0.6671, 0.1588, 0.523], ["O", 0.2464, 0.4746, 0.9556], ["O", 0.7927, 0.2151, 0.1184], ["Si", 0.1206, 0.5252, 0.9328], ["O", 0.133, 0.6547, 0.6239], ["Si", 0.541, 0.1826, 0.4807], ["Si", 0.4306, 0.5355, 0.7005], ["O", 0.1491, 0.8022, 0.0028], ["O", 0.3358, 0.9751, 0.5799], ["O", 0.7105, 0.706, 0.9538], ["O", 0.6322, 0.2512, 0.746], ["O", 0.4038, 0.2049, 0.8205], ["Si", 0.5669, 0.4621, 0.1068], ["Ge", 0.3629, 0.5654, 0.955], ["O", 0.7318, 0.7039, 0.5235], ["Si", 0.7384, 0.2781, 0.0109], ["Si", 0.0576, 0.5149, 0.1753], ["O", 0.0685, 0.826, 0.7618], ["Ge", 0.6647, 0.6993, 0.0921], ["O", 0.6034, 0.0377, 0.7866], ["O", 0.4925, 0.4117, 0.2086], ["O", 0.9438, 0.6662, 0.7659], ["Si", 0.2558, 0.6342, 0.5675], ["O", 0.9656, 0.8373, 0.182], ["O", 0.9788, 0.2472, 0.7506], ["O", 0.0888, 0.0038, 0.5278], ["Si", 0.0788, 0.6882, 0.7434], ["Ge", 0.4893, 0.2665, 0.7181], ["O", 0.3564, 0.8939, 0.0589], ["O", 0.0044, 0.3909, 0.1557], ["Ge", 0.4985, 0.8949, 0.0976], ["O", 0.2332, 0.8564, 0.4132], ["O", 0.2147, 0.111, 0.708], ["O", 0.5103, 0.0748, 0.4049], ["O", 0.5187, 0.6002, 0.6171], ["Si", 0.6874, 0.7516, 0.8278], ["Ge", 0.9265, 0.8099, 0.8128], ["Si", 0.2172, 0.5048, 0.3633], ["Ge", 0.8562, 0.77, 0.4781], ["Ge", 0.4233, 0.3349, 0.3106], ["Ge", 0.2335, 0.1628, 0.3285], ["O", 0.3978, 0.9658, 0.8189], ["O", 0.3201, 0.6753, 0.043], ["O", 0.8293, 0.3344, 0.9229], ["O", 0.4819, 0.5034, 0.0099], ["Ge", 0.3151, 0.0877, 0.8135], ["O", 0.4617, 0.199, 0.5908], ["O", 0.836, 0.2888, 0.53], ["Si", 0.8324, 0.1335, 0.2192], ["O", 0.0663, 0.571, 0.0513], ["O", 0.9111, 0.8659, 0.5746], ["O", 0.0963, 0.4845, 0.4264], ["O", 0.8294, 0.8532, 0.3611], ["O", 0.0011, 0.1004, 0.9077], ["Ge", 0.3508, 0.8531, 0.502], ["O", 0.7855, 0.8387, 0.7853], ["O", 0.1197, 0.219, 0.0563], ["O", 0.7781, 0.1739, 0.3376], ["O", 0.702, 0.4688, 0.5775], ["Si", 0.4848, 0.9636, 0.3353], ["O", 0.3624, 0.9717, 0.2788], ["O", 0.6925, 0.6393, 0.7526], ["Si", 0.1099, 0.1017, 0.9887], ["O", 0.9653, 0.1547, 0.2291], ["O", 0.649, 0.565, 0.1466], ["O", 0.6515, 0.3704, 0.0555], ["O", 0.1838, 0.5206, 0.2313], ["O", 0.1445, 0.2729, 0.2938], ["O", 0.8061, 0.1198, 0.7946]]}, "structure_after_r2scan": {"lattice_angstrom": [[11.968, -0.154, 0.299], [-0.154, 12.004, -0.002], [0.299, -0.002, 11.823]], "sites_fractional": [["O", 0.3336, 0.7391, 0.5913], ["O", 0.5196, 0.2902, 0.3908], ["O", 0.3045, 0.4008, 0.3794], ["O", 0.5465, 0.9533, 0.2111], ["Si", 0.7996, 0.1776, 0.4754], ["Si", 0.9594, 0.9982, 0.582], ["Ge", 0.9239, 0.3661, 0.8254], ["Si", 0.8264, 0.4158, 0.5846], ["O", 0.2592, 0.1626, 0.4641], ["O", 0.2674, 0.6067, 0.4325], ["O", 0.9739, 0.6831, 0.4514], ["Si", 0.536, 0.949, 0.8402], ["O", 0.464, 0.8569, 0.4135], ["O", 0.8772, 0.4362, 0.7085], ["O", 0.243, 0.0712, 0.9216], ["Si", 0.982, 0.554, 0.4108], ["Ge", 0.6697, 0.605, 0.6204], ["O", 0.9738, 0.5591, 0.2732], ["O", 0.5243, 0.7584, 0.0916], ["Ge", 0.2193, 0.067, 0.5702], ["O", 0.1542, 0.0248, 0.293], ["Ge", 0.0307, 0.8727, 0.0497], ["O", 0.552, 0.9712, 0.9746], ["Si", 0.6816, 0.1524, 0.8211], ["O", 0.2113, 0.812, 0.2059], ["O", 0.3458, 0.2101, 0.2492], ["Si", 0.227, 0.9115, 0.2963], ["O", 0.801, 0.0019, 0.2085], ["O", 0.648, 0.1941, 0.9475], ["O", 0.8706, 0.0767, 0.5241], ["O", 0.933, 0.8655, 0.946], ["O", 0.0345, 0.4362, 0.8842], ["O", 0.5791, 0.8244, 0.8118], ["Ge", 0.0612, 0.2519, 0.1692], ["O", 0.4099, 0.5993, 0.8192], ["O", 0.1469, 0.6255, 0.8444], ["O", 0.4769, 0.4093, 0.7235], ["O", 0.9653, 0.0223, 0.717], ["O", 0.0972, 0.9992, 0.0741], ["Si", 0.2578, 0.79, 0.0747], ["Si", 0.8321, 0.872, 0.2301], ["Si", 0.9454, 0.1254, 0.8031], ["O", 0.7399, 0.7868, 0.1817], ["O", 0.3195, 0.5256, 0.6332], ["O", 0.8855, 0.4872, 0.4818], ["O", 0.6668, 0.1613, 0.499], ["O", 0.2431, 0.4736, 0.9541], ["O", 0.7566, 0.2092, 0.1299], ["Si", 0.1204, 0.5259, 0.9351], ["O", 0.1356, 0.6414, 0.6245], ["Si", 0.5395, 0.182, 0.4692], ["Si", 0.4347, 0.5334, 0.7003], ["O", 0.1454, 0.7945, 0.0046], ["O", 0.3257, 0.9708, 0.5774], ["O", 0.7165, 0.7211, 0.9564], ["O", 0.6475, 0.2525, 0.7363], ["O", 0.4206, 0.2021, 0.8189], ["Si", 0.5572, 0.4692, 0.1083], ["Ge", 0.3608, 0.5641, 0.9566], ["O", 0.7395, 0.7025, 0.529], ["Si", 0.723, 0.2794, 0.0201], ["Si", 0.0631, 0.5098, 0.179], ["O", 0.0787, 0.8234, 0.7527], ["Ge", 0.6587, 0.7086, 0.0936], ["O", 0.6171, 0.0421, 0.7786], ["O", 0.4768, 0.423, 0.2126], ["O", 0.9475, 0.6676, 0.7737], ["Si", 0.2613, 0.6256, 0.5689], ["O", 0.9555, 0.842, 0.1761], ["O", 0.9809, 0.2489, 0.7577], ["O", 0.0861, 0.0224, 0.5325], ["Si", 0.083, 0.6852, 0.7444], ["Ge", 0.5047, 0.2695, 0.7135], ["O", 0.3497, 0.8914, 0.0545], ["O", 0.0171, 0.3853, 0.1511], ["Ge", 0.4902, 0.8979, 0.0874], ["O", 0.2203, 0.8489, 0.4179], ["O", 0.2297, 0.1228, 0.7046], ["O", 0.5028, 0.0726, 0.4004], ["O", 0.5245, 0.6027, 0.617], ["Si", 0.694, 0.7572, 0.8276], ["Ge", 0.9348, 0.8144, 0.8074], ["Si", 0.2165, 0.4989, 0.3663], ["Ge", 0.8633, 0.7718, 0.48], ["Ge", 0.4114, 0.3292, 0.3065], ["Ge", 0.224, 0.1535, 0.3229], ["O", 0.41, 0.9663, 0.7996], ["O", 0.3157, 0.6731, 0.0444], ["O", 0.8279, 0.3326, 0.9395], ["O", 0.477, 0.5036, 0.009], ["Ge", 0.3297, 0.0873, 0.8024], ["O", 0.4698, 0.2013, 0.5889], ["O", 0.8343, 0.2883, 0.5437], ["Si", 0.8293, 0.1351, 0.2119], ["O", 0.0698, 0.5722, 0.0574], ["O", 0.9195, 0.8686, 0.5736], ["O", 0.0945, 0.4853, 0.4337], ["O", 0.8315, 0.8533, 0.3657], ["O", 0.0174, 0.1048, 0.9112], ["Ge", 0.3393, 0.8495, 0.4993], ["O", 0.796, 0.8404, 0.7794], ["O", 0.1496, 0.214, 0.0554], ["O", 0.8197, 0.1847, 0.3396], ["O", 0.7013, 0.4659, 0.5939], ["Si", 0.4726, 0.9648, 0.3285], ["O", 0.3486, 0.975, 0.2823], ["O", 0.6934, 0.6409, 0.7593], ["Si", 0.1268, 0.0993, 0.9863], ["O", 0.9562, 0.1523, 0.1649], ["O", 0.6368, 0.5743, 0.1451], ["O", 0.6433, 0.3771, 0.0634], ["O", 0.1868, 0.5153, 0.2339], ["O", 0.1212, 0.2507, 0.3], ["O", 0.8118, 0.1254, 0.8233]]}, "run_times": ["r²SCAN and HSE06 on the channel's crystal in our DFT code (4 atoms): 11 s on 16 vCPUs (Intel Xeon).", "melt, quench and vibrations of the glass with PET-MAD, 6 runs (114 atoms): 1,279 to 2,424 s each on 4 vCPUs (AMD EPYC, Intel Xeon).", "r²SCAN relaxation of the glass in our DFT code, 6 runs (114 atoms): 92 to 279 s each on 16 vCPUs (AMD EPYC, Intel Xeon).", "levels of the glass in our DFT code, once with HSE06 and twice with dielectric-dependent PBE0, 6 runs (114 atoms): 265 to 495 s each on 16 vCPUs (AMD EPYC, Intel Xeon).", "melt and quench of the insulator on the channel with PET-MAD, 10 runs (297 atoms): 797 to 2,267 s each on 16 vCPUs (AMD EPYC, Intel Xeon).", "r²SCAN relaxation of the stack in our DFT code, 10 runs (387 atoms): 276 to 1,215 s each on 16 vCPUs (AMD EPYC, Intel Xeon)."]}